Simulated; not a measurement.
{"step": "CH3CH2I* → C2H5* + I*", "covered_by": "hfac*, 2 in the cell, or 1.3 a nm²", "abbreviations": {"hfac": "hexafluoroacetylacetonate, C5HO2F6"}, "face": "Ru(0001)", "about": "Part of a network of reactions for the thermal atomic layer deposition of Ru on itself. The slab was cut from the crystal at rev-vdW-DF2's lattice (a = 2.711, c = 4.276 Å), and is 6.4 Å thick, with its lowest 50% of atoms held. In rev-vdW-DF2's tests of this slab with Cl, CO and an adatom, a finer k-mesh than the energies' moved an energy of adsorption by up to 0.01 eV (0.5%), a wider cell (where the site was the same) by 0.01 eV (0.6%), and more held layers by 0.07 eV (3.3%), where the percentages are of those energies' mean size.", "method": "Plane-wave PAW DFT in our DFT code. rev-vdW-DF2 made the structures and vibrations, from starts that learned potentials proposed, and r²SCAN+rVV10, optB88-vdW and RPBE are single points on those structures. optB88-vdW is close kin to rev-vdW-DF2, so their agreement shows little. RPBE has no dispersion, so it binds large fragments too weakly, to the slab and to each other. A star marks what is adsorbed. Energies are electronic, with no zero-point energy unless they say so. PET-MAD ran with D3 dispersion. The slab is Ru100, with its lowest 50 atoms held, in a cell of 1.59 nm² by 25 Å, with a dipole correction. Its k-mesh is 2×2 shifted for structures and 3×3 shifted for energies, which are extrapolated from a Gaussian smearing of 0.2 eV. Each energy had a search for lower electronic states. rev-vdW-DF2's also tested for a magnet, and the other methods have spin only where it found one. In a bond or a structure the slab's atoms are marked (s) and the layer's (l), and z is from the slab's highest atom under the layer alone. Atoms count as bonded within 1.22 times the sum of their covalent radii plus 0.1 Å, and hollows of different stacking aren't told apart. Wavenumbers are with the slab held still, so by the reduced mass the stretch of a bond to one of its atoms is too low, by up to about half where that atom is much the lighter. The layer is held still too, so the stretch of a heavy atom's bond to one of its light atoms can be several times too low. The layer's copies are spectators, and whatever the equation names is added to them. Every structure has that same count, which stay whole on the slab but are arranged anew, and its energy is taken against the layer alone, as its own search arranged it, which needn't be the lowest way. What is added can squeeze the spectators into the rest of a small cell, which can cost more than on a wide face at this coverage. Only a metal atom that is added, bare or in a complex, may bond to spectators, and not if one of its ligands is their like. Any other bond to one counts as another species, and so as another step. Whether such a layer would form, or last at a process's temperature, isn't tested here. Each reactant and product is at its lowest found, in a cell of its own with the whole layer.", "the_layer_alone_in_rev-vdW-DF2": {"copies_by_their_bonds": {"C to 1 Ru (×2); C to 2 Ru; O to 2 Ru (×2)": 2}}, "search": "The learned potential PET-MAD began 18 scans and 40 guesses with the bonds half made, tried tops in 112 further arrangements of the spectators, and refined the lowest. DFT tried 3 of its lowest paths, and a lower one may exist. Moves between sites, of the spectators too, are taken to be faster than the step.", "known_errors": ["Against 15 barriers of small molecules on Ru, Rh, Ir and NiAl, derived from measurements (three are those of functionals that match molecular beams, one of them RPBE), the mean absolute error was 0.41 eV (46% of the mean size) in rev-vdW-DF2, 0.50 (55%) in r²SCAN+rVV10, 0.35 (39%) in optB88-vdW and 0.16 (18%) in RPBE. On average rev-vdW-DF2 put the 7 from the gas 0.56 eV (77%) too low, the 5 splittings on the surface 0.29 eV (31%) too low and the 3 recombinations 0.28 eV (22%) too high. In rev-vdW-DF2, 29 differences between them of over 0.2 eV (0.87 on average) were 58% off, and 86% had the right sign. So rev-vdW-DF2 missed our pass mark (0.2 eV and 25%, with differences under 50% off and 85% right in sign). RPBE met it. Trends between faces are barely tested. No measured case had a halogen, a precursor or a large ligand, or was on Mo or a silicide.", "That check is of clean faces. Among spectators only two values were checked, water's binding among O on Ru and CO's barrier to burning among O on Rh (with 0.44 of a layer, against the measured 0.5), and the mean absolute error was 0.18 eV (20% of the mean size) in rev-vdW-DF2, 0.33 (37%) in r²SCAN+rVV10, 0.18 (21%) in optB88-vdW and 0.27 (30%) in RPBE. These are too few for a pass.", "A lower arrangement may exist. A fragment that is no step's reactant has seldom had such a start.", "Of 161 random states and tops on covered faces, a search twice as long from another seed found one lower by over 0.1 eV for 29 (18%), by 1.12 eV at most, and only a higher one for 25. It found one for 1 of the 2 that had none.", "In 14 random cases with no spin in the narrower cells, VASP's r²SCAN+rVV10 gave the saddles' heights over their two ends within 0.008 eV of this program's on average (1.0% of their mean size), and 0.04 eV at worst."], "outcome": "The top is a saddle that was converged on DFT's forces, with a negative curvature along its mode. DFT relaxations from its two sides gave the structures before and after it. Those could stop at 0.05 eV/Å, so either may be a shelf and no true minimum.", "top_above_the_reactants_eV": {"covered": {"rev-vdW-DF2": 0.24, "r²SCAN+rVV10": 0.3, "optB88-vdW": 0.22, "RPBE": 0.26, "range": "0.08 eV, 31% of their mean size (0.08 eV without RPBE)"}, "clean": {"rev-vdW-DF2": 0.1, "r²SCAN+rVV10": 0.13, "optB88-vdW": 0.11, "RPBE": 0.16}}, "top_above_the_free_molecule_eV": {"covered": {"rev-vdW-DF2": -1.48, "r²SCAN+rVV10": -1.6, "optB88-vdW": -1.54, "RPBE": -0.33, "range": "1.27 eV, 103% of their mean size (0.12 eV without RPBE)", "signs": "agree"}, "clean": {"rev-vdW-DF2": -1.33, "r²SCAN+rVV10": -1.51, "optB88-vdW": -1.28, "RPBE": -0.28}}, "top_above_the_products_eV": {"covered": {"rev-vdW-DF2": 1.76, "r²SCAN+rVV10": 2.04, "optB88-vdW": 1.6, "RPBE": 1.36, "range": "0.68 eV, 40% of their mean size (0.44 eV without RPBE)"}, "clean": {"rev-vdW-DF2": 1.74, "r²SCAN+rVV10": 1.97, "optB88-vdW": 1.63, "RPBE": 1.49}}, "reaction_energy_eV": {"covered": {"rev-vdW-DF2": -1.51, "r²SCAN+rVV10": -1.73, "optB88-vdW": -1.38, "RPBE": -1.1, "range": "0.63 eV, 44% of their mean size (0.35 eV without RPBE)", "signs": "agree"}, "clean": {"rev-vdW-DF2": -1.63, "r²SCAN+rVV10": -1.84, "optB88-vdW": -1.51, "RPBE": -1.32}}, "rise_of_the_top_from_the_clean_face_eV": {"rev-vdW-DF2": -0.16, "r²SCAN+rVV10": -0.1, "optB88-vdW": -0.26, "RPBE": -0.05, "range": "0.21 eV, 147% of their mean size (0.16 eV without RPBE)", "signs": "agree"}, "rates": {"about": "By transition-state theory, at kT/h over the highest in free energy of the top and the two sides, with no tunnelling, diffusion or count of equivalent paths. Where two fragments meet, a constant is per site, and is to be multiplied by both coverages. The adsorbate's atoms vibrate harmonically on a rigid slab, with imaginary modes and those under 50 cm⁻¹ raised to that, which understates the entropy of what is loosely bound. They leave out the layer's own vibrations and the entropy of its arrangements.", "°C": [200, 300, 400], "forward": {"rev-vdW-DF2_zero_point_change_to_the_top_eV": -0.1, "rev-vdW-DF2_prefactor_over_the_top_at_300_°C_per_s": "3.6e+12", "log10_rate_constant_per_s": {"rev-vdW-DF2": [11.0, 11.3, 11.5], "r²SCAN+rVV10": [10.3, 10.8, 11.1], "optB88-vdW": [11.3, 11.5, 11.7], "RPBE": [10.8, 11.1, 11.4], "range": [1.0, 0.7, 0.6], "range_without_RPBE": [1.0, 0.7, 0.6]}}, "backward": {"rev-vdW-DF2_zero_point_change_to_the_top_eV": -0.03, "rev-vdW-DF2_prefactor_over_the_top_at_300_°C_per_s": "3.4e+13", "log10_rate_constant_per_s": {"rev-vdW-DF2": [-4.9, -1.6, 0.7], "r²SCAN+rVV10": [-7.9, -4.1, -1.4], "optB88-vdW": [-3.2, -0.2, 1.9], "RPBE": [-0.7, 1.8, 3.6], "range": [7.2, 5.9, 5.0], "range_without_RPBE": [4.7, 3.9, 3.3]}}, "from_the_gas": {"about": "Of an ideal gas that is trapped at every collision, and then either leaves or takes this step, on 15 sites a nm². It assumes a free way to where the path begins, which may be a ready hole in the layer, so the real chance may be orders of magnitude lower.", "collisions_per_site_and_s_at_10_Pa": [6500.0, 5900.0, 5400.0], "log10_chance_per_collision_if_the_way_in_is_free": {"rev-vdW-DF2": [0.0, 0.0, 0.0], "r²SCAN+rVV10": [0.0, 0.0, 0.0], "optB88-vdW": [0.0, 0.0, 0.0], "RPBE": [-0.3, -0.6, -0.9], "range": [0.3, 0.6, 0.9], "range_without_RPBE": [0.0, 0.0, 0.0]}}}, "in_rev-vdW-DF2": {"apart": {"CH3CH2I*": "I to 2 Ru", "C2H5*": "C to 2 Ru; H to 1 Ru (×2)", "I*": "I to 3 Ru"}, "along_the_path": {"before": {"eV_against_the_top_on_the_structures_mesh": -0.15, "parting_C5–I8_Å": 2.29, "bonded": "I to 3 Ru"}, "top": {"eV_against_the_top_on_the_structures_mesh": 0.0, "parting_C5–I8_Å": 2.69, "bonded": "I to 3 Ru"}, "after": {"eV_against_the_top_on_the_structures_mesh": -0.76, "parting_C5–I8_Å": 3.68, "bonded": "H to 3 Ru; I to 3 Ru"}}, "at_the_top": {"bonds_to_the_slab_Å": {"I8–Ru(s)": [2.67, 2.74, 2.95]}, "own_bonds_Å": {"C1–H2": 1.1, "C1–H3": 1.1, "C1–H4": 1.18, "C1–C5": 1.45, "C5–H6": 1.09, "C5–H7": 1.09}, "bader_charge_e": 0.12, "bader_charges_e": {"C1": -0.01, "H2": 0.07, "H3": 0.06, "H4": -0.01, "C5": -0.09, "H6": 0.06, "H7": 0.05, "I8": -0.01}, "work_function_eV": {"the_layer_alone": 5.59, "with_it": 5.17}, "wavenumbers_cm-1": "66i 50 57 74 116 127 147 228 287 598 799 853 959 1071 1135 1203 1314 1401 1439 2067 2996 3042 3066 3140", "to_the_nearest_spectators_Å": ["H3–F(l) 2.45", "H3–F(l) 2.62"], "structure_Å": "C1 0.00 0.00 3.08; H2 -0.78 0.72 3.34; H3 1.00 0.45 3.15; H4 -0.14 -0.14 1.92; C5 -0.09 -1.28 3.77; H6 0.82 -1.83 3.99; H7 -0.94 -1.46 4.44; I8 -1.04 -3.23 2.18; Ru(s) -2.63 -4.27 -0.08; Ru(s) 0.10 -4.26 -0.08; Ru(s) -1.28 -1.89 -0.12; F(l) 3.30 -0.25 2.70; F(l) 1.68 2.91 2.54"}}, "notes": ["Some of the clean face's values are from a cell of another width.", "Past the top further bonds part, to give C2H4* + H* + I*, so the path doesn't end at the equation's products."], "doubts": ["The barrier to getting through the layer from the gas has no estimate here, and may be what limits this step."], "run_times": ["a search for a fragment's layers with the learned potential PET-MAD (212 atoms): 6,185 s on 16 vCPUs (AMD EPYC).", "anneals by molecular dynamics, and relaxations with a learned potential, and not DFT (128 atoms): 89 s on one shared H100.", "relaxations with a learned potential, and not DFT (128 atoms): 2 s on one shared H100.", "rev-vdW-DF2 relaxation of a slab in our DFT code, 4 runs (128 atoms): 179 to 399 s each on 16 vCPUs (AMD EPYC, Intel Xeon).", "a run of our DFT code that needed more memory (128 atoms): 363 s on 16 vCPUs (AMD EPYC).", "rev-vdW-DF2 single point on a slab in our DFT code, with a search for lower electronic states (128 atoms): 447 s on 32 vCPUs (AMD EPYC).", "a search for a fragment's poses with the learned potential PET-MAD (108 atoms): 499 s on 16 vCPUs (AMD EPYC).", "a search for a step's saddles with the learned potential PET-MAD, 2 runs (108 to 136 atoms): 1,669 to 1,886 s each on 16 vCPUs (Intel Xeon).", "a search for a fragment's poses among spectators with the learned potential PET-MAD (136 atoms): 595 s on 16 vCPUs (AMD EPYC).", "rev-vdW-DF2 search for a saddle and its ends in our DFT code, with the learned potential PET-MAD choosing the steps (136 atoms): 2,259 s on 16 vCPUs (AMD EPYC).", "rev-vdW-DF2 single point on a slab in our DFT code, with a search for lower electronic states, 3 runs (128 to 136 atoms): 69 to 2,107 s each on 16 vCPUs (AMD EPYC, Intel Xeon).", "r²SCAN+rVV10 single point on a slab in our DFT code, with a search for lower electronic states, 2 runs (128 to 136 atoms): 574 to 645 s each on 16 vCPUs (Intel Xeon).", "optB88-vdW single point on a slab in our DFT code, with a search for lower electronic states, 2 runs (128 to 136 atoms): 141 to 169 s each on 16 vCPUs (AMD EPYC).", "RPBE single point on a slab in our DFT code, with a search for lower electronic states, 2 runs (128 to 136 atoms): 119 to 227 s each on 16 vCPUs (AMD EPYC, Intel Xeon).", "rev-vdW-DF2 force constants of an adsorbate by finite differences in our DFT code, 2 runs (136 atoms): 1,107 to 1,614 s each on 16 vCPUs (AMD EPYC, Intel Xeon)."]}